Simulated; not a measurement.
{"formula": "AgIn5Ga", "space_group": "C2/c", "property": "Bader charges", "method": {"name": "r²SCAN, with Bader's analysis of the density", "program": "our DFT code", "known_error": "In our tests on over 100 crystals, our DFT code's and VASP's mean charges of an element differed by 0.01 e in the median, and by about 0.3 e at most, in perchlorates, where our DFT code's match a calculation with all the electrons."}, "notes": ["Sites are numbered by element in the order of the structure's list, and are given only where an element's atoms differ by 0.05 e or more.", "A Bader charge is not an oxidation state: in a salt it's usually smaller, and in an alloy it also counts how the atoms share the space.", "Our own script averages the atoms' charges, and gives any maximum of the density on a bond between two like atoms of a non-metal or metalloid to those atoms.", "Electrons between the atoms, as in an electride, count as an atom's unless the density has a maximum there."], "structure": {"cell": {"a": 15.611, "b": 7.238, "c": 6.104, "beta": 103.06}, "sites": [["Ag", "4e", 0, 0.2334, 0.25], ["In", "4e", 0, 0.8399, 0.25], ["In", "8f", 0.1103, 0.4887, 0.5746], ["In", "8f", 0.1798, 0.1068, 0.3674], ["Ga", "4c", 0.25, 0.25, 0]], "relaxed_in": "r²SCAN", "starting_structure": "a calculated one from the Alexandria database"}, "values": {"mean_charges_e": {"Ag": -0.47, "In": 0.14, "Ga": -0.22}, "charges_of_unlike_sites_e": {"In1": 0.23, "In2": 0.12, "In3": 0.11}, "mean_basin_volumes_Å3": {"Ag": 21.9, "In": 24.8, "Ga": 22.3}}, "ground_state": {"method": "r²SCAN", "program": "our DFT code", "energy_above_hull_meV_per_atom": 65, "magnetic_order": "none"}, "run_times": {"this_property": ["Our DFT code, r²SCAN single point with Bader charges (14 atoms, 270 k-points): 39 s on 16 vCPUs (Intel Xeon)."]}}